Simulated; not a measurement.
{"formula": "As2Se3", "space_group": "Pnma", "property": "point defect", "of": {"defect": "Se vacancy", "site": ["Se", "4c", 0.2081, 0.25, 0.313]}, "method": {"name": "HSE06 supercell at one k-point, with the atoms held where r²SCAN+rVV10 left them after a search in PBEsol, and corrected for its size", "program": "VASP 6.6.1, with our DFT code for the band gap and the permittivities, and pydefect 0.10.1 for the correction", "known_error": "Seven anion vacancies' levels were 0.5 eV from measured ones on average."}, "notes": ["Only the nearest neighbours are listed, so longer bonds may be left out."], "caution": "Some of these results are doubtful; see the notes after them.", "values": {"host_band_gap_eV": 1.28, "stable_charges": [2, 0], "further_charges_may_be_stable": true, "transition_levels": [{"charges": "+2/0", "above_valence_band_eV": 0.95, "below_conduction_band_eV": 0.33}]}, "structure": {"cell": {"a": 11.735, "b": 3.711, "c": 11.447}, "sites": [["As", "4c", 0.0521, 0.25, 0.1738], ["As", "4c", 0.3696, 0.25, 0.9599], ["Se", "4c", 0.0564, 0.25, 0.6239], ["Se", "4c", 0.2081, 0.25, 0.313], ["Se", "4c", 0.3675, 0.25, 0.5557]], "relaxed_in": "r²SCAN+rVV10", "starting_structure": "a calculated one from the Open Quantum Materials Database"}, "ground_state": {"method": "r²SCAN+rVV10", "program": "our DFT code", "energy_above_hull_meV_per_atom": 34, "magnetic_order": "none"}, "notes_on_the_results": {"notes": ["The perfect crystal gains by a distortion that a defect or a carrier set off in another calculation, so it is probably unstable at 0 K, and these numbers are for the undistorted form.", "From another starting structure this defect rearranged the whole cell, so a lower form exists, its energies are upper limits, and its levels may be wrong.", "Charges from +2 to 0 were calculated, in a supercell of 60 atoms whose images lie 11.1 Å apart. There, at one mean-value k-point, away from Γ, VASP relaxed nine defect structures with PBEsol, and then, with r²SCAN+rVV10, the best at each charge that the defect held. A relaxation stops, often at its first step in the second functional, once it is predicted to gain under 4 meV more in the first or 8 meV in the second, and that gain is counted. One that runs out of steps may have up to 50 meV left. The size correction (after Kumagai and Oba) uses a static permittivity of 10 to over 200 by axis. Of two sites it is on the one that is lowest at a charge of +2, by 0.06 eV in PBEsol. Its other charges were started only there, and on another site its levels may differ.", "VASP then ran HSE06 on three of the defect's structures and on the perfect cell, with the atoms held. Those are the states that were stable in r²SCAN or might become so, and the hybrid hasn't tested any other charge. The valence-band top is the perfect cell's highest level, moved by r²SCAN's step from its k-point to the true top, and the gap of 1.3 eV is HSE06's by our DFT code.", "As the Fermi level rises through the gap, the defect's charge goes from +2 to 0. (+2/0) lies 0.95 eV above the valence-band top and 0.33 eV below the conduction-band bottom. It takes more than one electron at once (negative U), and there the charge +1 lies 0.32 eV higher by a hydrogen-like estimate. No negative state was found to be stable in the gap.", "Counting from the valence-band top, the study from r²SCAN+rVV10's energies, in the same gap, has (+2/0) at 0.83 eV.", "At a charge of +2, its 3 nearest As (at first 2.43 to 2.66 Å away) move by 0.2 to 0.8 Å outwards. At a charge of 0, one As atom nearby moves 1.0 Å towards the site, and then has 2 Se at 2.36 to 2.49 Å and 1 As at 2.62 Å.", "It didn't settle on every site, so a lower one may have been missed. No run was made at a negative charge, since the search stops where PBEsol shows no level of the defect's own for more electrons, so such a state isn't ruled out.", "The study in r²SCAN has these doubts, which the hybrid hasn't tested. With the Fermi level at the conduction-band bottom, As on Se's site and a distant vacancy of As together cost 2.4 eV less, so there this vacancy may turn into such a pair.", "The remaining notes are on the crystal's structure and ground state.", "The crystal lies 34 meV per atom above another structure of this formula, a measured one (COD 9011471) in space group P2_1/c, whose strongest bonds, judged by their lengths, form layers.", "At its size, the gap in r²SCAN+rVV10 is typically 20 to 40% too narrow, by our tests, and can be under half the real one."]}, "run_times": {"this_property": ["Our DFT code, r²SCAN single point, 2 runs (20 atoms): 15 s (16 k-points) and 38 s (90 k-points) on 4 vCPUs (AMD EPYC).", "Our DFT code, r²SCAN single point with band energies, 3 runs (20 atoms, 48 k-points): from 15 s (bands at 15 k-points) to 61 s (bands at 89 k-points) on 16 vCPUs, summing to 93 s.", "Our DFT code, r²SCAN single point with band energies (20 atoms, 48 k-points, bands at 4 k-points): 29 s on 4 vCPUs (AMD EPYC).", "Our DFT code, HSE06 single point with band energies (20 atoms, 32 k-points, bands at 4 k-points): 4.0 min on 32 vCPUs (AMD EPYC).", "Our DFT code, r²SCAN DFPT Γ-point phonons, permittivity and Born charges with their ground state (20 atoms, 48 k-points, 400-point k-mesh for the field's response in a reduced basis): 48 min on 16 vCPUs (AMD EPYC).", "Our DFT code, r²SCAN DFPT permittivity and Born charges with their ground state (20 atoms, 180 k-points, further k-points of its own for the field's response): 6.8 min on 16 vCPUs (AMD EPYC).", "Our DFT code, r²SCAN DFPT Γ-point phonons with their ground state (20 atoms, 180 k-points): 4.2 min on 16 vCPUs (AMD EPYC).", "pydefect, finite-size charge corrections, 10 runs: 2 to 3 s each on 4 vCPUs (Intel Xeon), summing to 23 s.", "Its runs, timed or not, include those on the perfect crystal, and the semilocal search for the defect's structures."]}}